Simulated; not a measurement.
{"formula": "ZnMn11O16", "space_group": "C222", "property": "refractive index and optical absorption", "method": {"name": "r²SCAN+U by independent particles, moved to HSE06's gap, without excitons, local fields, phonons or spin–orbit coupling", "program": "dft", "known_error": "We have no test on magnets, and in our tests on 54 other crystals with direct gaps over 1.2 eV, it missed the refractive index measured below the gap by 3% on average."}, "notes": ["In a magnet one shift for all transitions is crude, and those within an ion's own shell, which colour many such crystals, are missing. Its magnetic order, with its orbitals, has less symmetry than the given structure, and so adds to any difference between polarisations. Domains, or warmth, would average that part out.", "But for a few atoms, the crystal's cell is nearly 2 copies of a smaller one. The smaller cell's bands and phonon branches are folded into this one's zone, so a gap may be direct, or a state or mode lie at Γ, only by that folding.", "The onsets share the error of HSE06's gap. In our tests on 44 magnetic insulators of 3d metals, HSE06 missed the measured gap, mostly an edge of absorption, by 0.7 eV on average, and was usually too wide.", "Coordinates of k are in the reciprocal axes of the conventional cell.", "The remaining notes are on the crystal's structure and ground state.", "In our tests on oxides, the gap in r²SCAN with a U missed measured ones by 0.5 eV on average, and was about as often too wide as too narrow.", "r²SCAN+U can choose the wrong magnetic order, or give one to a crystal that really has none."], "caution": "Some of these results are doubtful; see the notes after them.", "values": {"refractive_index_at_long_wavelengths": 2.15, "electronic_permittivity": 4.63, "refractive_index_at_589_nm": 2.26, "refractive_index_at_589_nm_by_polarisation": {"along a": 2.38, "along b": 2.03, "along c": 2.34}, "birefringence_at_long_wavelengths": 0.313, "birefringence_at_589_nm": 0.347, "abbe_number": 12, "onset_of_direct_absorption_at_1_per_μm_eV": 2.8, "onset_above_band_gap_eV": 0.06, "onset_of_direct_absorption_at_10_per_μm_eV": 3.48, "direct_absorption_at_589_nm_per_μm": 0, "efficiency_of_an_ideal_solar_cell_0.5_μm_thick_by_direct_absorption_percent": 6.9}, "structure": {"cell": {"a": 8.116, "b": 9.427, "c": 8.193}, "sites": [["Zn", "2a", 0, 0, 0], ["Mn", "2c", 0.5, 0, 0.5], ["Mn", "4k", 0.25, 0.25, 0.7502], ["Mn", "8l", 0.1239, 0.1241, 0.3731], ["Mn", "8l", 0.1264, 0.3757, 0.1234], ["O", "8l", 0.1107, 0.3832, 0.8884], ["O", "8l", 0.1123, 0.117, 0.6097], ["O", "8l", 0.1355, 0.1291, 0.1356], ["O", "8l", 0.1393, 0.3669, 0.359]], "relaxed_in": "r²SCAN+U (U = 1.7 eV on Mn)", "starting_structure": "a calculated one from the Materials Project"}, "ground_state": {"method": "r²SCAN+U", "program": "dft", "energy_above_hull_meV_per_atom": 0, "magnetic_order": "ferrimagnetic", "kind_of_order_is_decided_in_this_method": false}, "notes_on_the_results": {"notes": ["Every transition is moved up by 1.32 eV, which makes the least direct gap 2.76 eV, as in HSE06. The band gap in HSE06 is 2.74 eV, and without phonons nothing is absorbed between the two.", "The transition across r²SCAN+U's least direct gap, at a point near k = (0, 0.58, 0), is weak: its Kane energy 2|p|²/m is 0.17 eV, as a mean over polarisations (0.00 along a, 0.48 along b and 0.02 along c). The first transition at that point whose mean Kane energy is 1 eV or more lies 2.71 eV higher.", "Some polarisation reaches 1 per μm at 2.76 eV, and at 3.02 eV all of them do, a spread of 0.25 eV. By axis, it is first reached at 3.02 eV along a, 2.76 eV along b and 2.99 eV along c.", "Up to 10 eV, the mean ε₂, smoothed, has peaks of 2.4 at 3.9 eV, 4.6 at 5.7 eV and 4.8 at 6.9 eV.", "Sunlight (AM1.5G) offers 3.6 mA/cm² above the band gap of 2.74 eV, of which a film 500 nm thick on a mirror, with no reflection at its front, absorbs 3.1. With only the radiative loss of a perfect absorber with that gap, a film's efficiency would be 6.9%.", "The order of its spins splits polarisations that the given structure makes alike, so the spread of the onsets is unsure, and the birefringence may owe something to that order.", "The remaining notes are on the crystal's structure and ground state.", "The magnetic order is undecided, since the lowest states are too close to rank with confidence.", "The gap depends on the order: in r²SCAN+U and on the same k-points, another state, with opposed spins and no net moment, has a gap that is 0.22 eV wider.", "In its magnetic order, a distortion shifts atoms by up to 0.02 Å, which is averaged out in the structure that is given."]}, "run_times": {"this_property": ["HSE06 single point with band energies (28 atoms, 30 k-points, bands at 6 k-points, spin-polarised): 2.1 min on 16 vCPUs (AMD EPYC 9R45).", "r²SCAN+U single point with independent-particle optics, 2 runs (28 atoms, 128 k-points, spin-polarised): 2.3 min (1 k-point for the optics, 90 empty bands) and 48 min (128 empty bands) on 16 vCPUs (AMD EPYC).", "Together these used 14 vCPU-hours."]}}